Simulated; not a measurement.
{"formula": "Al4SbAs3", "space_group": "P-43m", "property": "point defect", "of": {"defect": "As vacancy"}, "method": {"name": "r²SCAN+rVV10 supercell at one k-point, searched from several starting structures in PBEsol, corrected for its size, and set against HSE06's band edges", "program": "VASP 6.6.1, with our DFT code for the band edges and the permittivity, and pydefect 0.10.1 for the correction", "known_error": "Seven anion vacancies' levels were 0.6 eV from measured ones on average; formation energies were 0.5 eV off for Schottky and Frenkel pairs, nearly all in halides, and a like calculation of neutral oxygen vacancies was 0.8 eV off."}, "notes": ["Charges from +3 to −3 were calculated, in a supercell of 48 atoms whose images lie 10.0 Å apart. There, at one mean-value k-point, away from Γ, VASP relaxed 19 defect structures with PBEsol, and then, with r²SCAN+rVV10, the best at each charge that the defect held. A relaxation stops, often at its first step in the second functional, once it is predicted to gain under 4 meV more in the first or 8 meV in the second, and that gain is counted. One that runs out of steps may have up to 50 meV left. The size correction (after Kumagai and Oba) uses a static permittivity of 10.7.", "The remaining notes are on the crystal's structure and ground state.", "Without spin–orbit coupling, a narrow gap in r²SCAN+rVV10 of a compound of Sb, Te, Hg or Tl can be too wide as well as too narrow.", "With spin–orbit coupling a gap in r²SCAN+rVV10 is usually too narrow, so it needn't be nearer the real one than the gap without."], "caution": "Some of these results are doubtful; see the notes after them.", "values": {"host_band_gap_eV": 1.36, "stable_charges": [1, -1], "transition_levels": [{"charges": "+1/-1", "above_valence_band_eV": 0.64, "below_conduction_band_eV": 0.72}], "formation_energy_with_fermi_level_at_valence_band_top_eV": {"+3": 1.99, "+2": 2.15, "+1": 1.98, "0": 2.75, "-1": 3.26}, "formation_energy_with_fermi_level_in_mid_gap_eV": 2.58, "growth_for_these_energies": {"favours_the_defect": "most", "chemical_potentials_from_elements_at_0_K_eV": {"As": -1.22}, "in_equilibrium_with": ["the phases into which the crystal would decompose, in its place", "elemental Al", "solid AlSb from the Materials Project"]}, "opposite_growth": {"chemical_potentials_from_elements_at_0_K_eV": {"As": -0.74}, "in_equilibrium_with": ["the phases into which the crystal would decompose, in its place", "elemental Sb", "solid AlAs from the Materials Project"], "adds_to_formation_energy_eV": 0.48}, "capture_of_a_carrier": {"charge_before": 0, "captures": "hole", "zero_phonon_line_eV": 0.78, "relaxation_energy_eV": 0.76, "mean_phonon_energy_meV": 11, "huang_rhys_factor": 68.5, "classical_barrier_to_nonradiative_capture_eV": 0.0, "emission_peak_if_radiative_eV": null, "emission_width_at_300_K_eV": null}}, "structure": {"cell": {"a": 5.79}, "sites": [["Al", "4e", 0.2591, 0.2591, 0.2591], ["Sb", "1a", 0, 0, 0], ["As", "3c", 0, 0.5, 0.5]], "relaxed_in": "r²SCAN+rVV10", "starting_structure": "an ordered model of a disordered alloy, made by putting other elements into a structure from the Materials Project or the Crystallography Open Database and relaxing it with the learned potential PET-OMat"}, "ground_state": {"method": "r²SCAN+rVV10", "program": "our DFT code", "energy_above_hull_meV_per_atom": 30, "magnetic_order": "none"}, "repeats": [{"of": "the study of a defect", "report": ["Where the record gives no value, any figure that this repeat has for it isn't a value either.", "With r²SCAN+rVV10, our DFT code recomputed the charge states that are stable or nearly so, on VASP's structures, with its own PAW files and elemental energies. The conditions of growth, the permittivity and HSE06's shift of the band edges weren't recomputed. Our DFT code's orbitals weren't examined, so VASP's runs decide which states count, and which of them move with a band edge. VASP's values are in brackets. Counting from the valence-band top, it has (+3/+1) at 0.01 eV; (+1/−1) at 0.66 eV, where VASP has (+1/−1) at 0.64 eV. The defect's formation energy in mid-gap is 2.63 eV (2.58 eV), and its emission peaks at 0.01 eV (0.01 eV). The band is 0.48 eV wide (0.47 eV) at 300 K, but that keeps the phonons' energy from VASP's forces. The light is that of the transition that was picked from VASP's levels, and its relaxation is 0.79 eV (0.76 eV).", "The repeat doesn't remove any doubt that the notes give."], "run_times": {"this_calculation": ["Our DFT code, r²SCAN+rVV10 single point, 7 runs (1 k-point): from 16 s (47 atoms, charged cell) to 27 s (47 atoms, spin-polarised, charged cell) on 4 vCPUs (AMD EPYC), summing to 2.3 min.", "pydefect, finite-size charge corrections, 5 runs: 2 s each on 4 vCPUs, summing to 10 s.", "Our DFT code, r²SCAN+rVV10 single point with band energies, 2 runs (8 atoms, 5×5×5 k-mesh): 7 s (bands at 4 k-points) and 10 s (bands at 26 k-points) on 4 vCPUs (AMD EPYC).", "Together these used 11 vCPU-minutes."]}}], "notes_on_the_results": {"notes": ["Aligned by the mean electrostatic potential, HSE06's valence-band top lies 0.23 eV below r²SCAN+rVV10's, and its conduction-band bottom 0.08 eV above r²SCAN+rVV10's, whose gap is 1.05 eV with the supercell's settings. These values leave out spin–orbit coupling, which narrows the ground state's gap by 0.14 eV. Unless it is said below, a deep level stays put while those edges move, so its depth changes by that edge's shift.", "The level (+1/−1) takes more than one electron at once (negative U), and there the charge 0 lies 0.13 eV higher.", "At a charge of +1, its 4 nearest Al (at first 2.48 Å away) move by up to 0.6 Å outwards and 0.3 Å inwards. At a charge of −1, its 4 nearest Al (at first 2.48 Å away) move about 0.3 Å inwards.", "At a charge of +3 it or the atoms near it can rearrange, but the best such structure that was found misses being stable by 0.01 eV where it comes nearest: its 4 nearest Al (at first 2.48 Å away) move about 0.6 Å outwards.", "These energies put the crystal 30 meV per atom above its competing phases of other formulas, so it is taken as level with them, which narrows the chemical potentials' range or fixes them.", "At a charge of 0 the defect can capture a hole from the valence-band top, which frees 0.78 eV. The atoms then move, by 8.4 amu^½ Å in mass-weighted distance, and give 0.76 eV to phonons, so the emission peaks at 0.01 eV. By the forces that set off that motion, the phonons' mean energy is 11 meV, and so the Huang–Rhys factor is 69. That makes the band 0.22 eV wide at half its height in the cold, and 0.47 eV at 300 K. The two states' parabolas cross 0.00 eV up, which is the classical barrier to capture without light. Any error in HSE06's gap passes into these energies. This capture is at the level (+1/0), 0.78 eV above the valence-band top and 0.58 eV below the conduction-band bottom. That isn't among the levels above, since the state at a charge of 0 misses being stable by 0.13 eV where it comes nearest. In that state, with one unpaired electron, its 4 nearest Al (at first 2.48 Å away) move about 0.25 Å inwards. Stiff modes rule the phonons' mean energy, so the Huang–Rhys factor is a lower bound. By these energies so much of what the capture frees goes to phonons that it would hardly give light, so its peak and width are only for information. In our tests in GaN, this method's emission peaks were 0.15 to 0.9 eV too low.", "With the Fermi level at the valence-band top, the formation energy is 5.66 eV at a charge of −2 and 7.93 eV at −3. By these runs those charges are never stable, and in a larger cell the defect may not keep them."]}, "run_times": {"this_property": ["Our DFT code, r²SCAN single point, 2 runs (8 atoms): 7 s (54 k-points) and 8 s (256 k-points) on 4 vCPUs (AMD EPYC).", "Our DFT code, r²SCAN single point with band energies, 3 runs (8 atoms): from 5 s (54 k-points, bands at 2 k-points) to 8 s (54 k-points, bands at 19 k-points) on 4 vCPUs (AMD EPYC), summing to 19 s.", "Our DFT code, HSE06 single point with band energies (8 atoms, 5×5×5 k-mesh, bands at 1 k-point): 29 s on 16 vCPUs (AMD EPYC).", "Our DFT code, r²SCAN DFPT Γ-point phonons, permittivity and Born charges with their ground state (8 atoms, 108 k-points, 500-point k-mesh for the density and further k-points of its own for the field's response): 20 s on 16 vCPUs (AMD EPYC).", "pydefect, finite-size charge corrections, 24 runs: 2 to 3 s each on 4 vCPUs, summing to 49 s.", "Its runs, timed or not, include those on the perfect crystal, and any on an element, but not those behind its hull of competing phases."]}}